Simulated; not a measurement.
{"formula": "IrPdSn4", "space_group": "P4/mmm", "property": "Bader charges", "method": {"name": "r²SCAN, with Bader's analysis of the density", "program": "our DFT code", "known_error": "In our tests on over 100 crystals, our DFT code's and VASP's mean charges of an element differed by 0.01 e in the median, and by about 0.3 e at most, in perchlorates, where our DFT code's match a calculation with all the electrons."}, "notes": ["A Bader charge is not an oxidation state: in a salt it's usually smaller, and in an alloy it also counts how the atoms share the space.", "Our own script averages the atoms' charges, and gives any maximum of the density on a bond between two like atoms of a non-metal or metalloid to those atoms.", "Electrons between the atoms, as in an electride, count as an atom's unless the density has a maximum there.", "The values leave out spin–orbit coupling."], "structure": {"cell": {"a": 4.538, "c": 6.396}, "sites": [["Ir", "1a", 0, 0, 0], ["Pd", "1d", 0.5, 0.5, 0.5], ["Sn", "4i", 0, 0.5, 0.2467]], "relaxed_in": "r²SCAN", "starting_structure": "a calculated one from the Alexandria database"}, "values": {"mean_charges_e": {"Ir": -1.32, "Pd": -0.9, "Sn": 0.55}, "mean_basin_volumes_Å3": {"Ir": 24.2, "Pd": 21.1, "Sn": 21.6}}, "ground_state": {"method": "r²SCAN", "program": "our DFT code", "energy_above_hull_meV_per_atom": 0, "magnetic_order": "none"}, "run_times": {"this_property": ["Our DFT code, r²SCAN single point with Bader charges (6 atoms, 640 k-points): 20 s on 4 vCPUs (AMD EPYC)."]}}